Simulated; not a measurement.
{"formula": "Mg2SeS", "space_group": "R-3m", "property": "point defect", "of": {"defect": "S on Se's site"}, "method": {"name": "r²SCAN supercell at one k-point, searched from several starting structures in PBEsol, corrected for its size, and set against HSE06's band edges", "program": "VASP 6.6.1, with our DFT code for the band edges and the permittivity, and pydefect 0.10.1 for the correction"}, "notes": ["Charges from +2 to −2 were calculated, in a supercell of 48 atoms whose images lie 10.0 Å apart. There, at one mean-value k-point, away from Γ, VASP relaxed 16 defect structures with PBEsol, and then, with r²SCAN, the best at each charge that the defect held. A relaxation stops, often at its first step in the second functional, once it is predicted to gain under 4 meV more in the first or 8 meV in the second, and that gain is counted. One that runs out of steps may have up to 50 meV left. The size correction (after Kumagai and Oba) uses a static permittivity of 15.9 to 16.1 by axis.", "Aligned by the mean electrostatic potential, HSE06's valence-band top lies 0.35 eV below r²SCAN's, and its conduction-band bottom 0.08 eV below r²SCAN's, whose gap is 2.62 eV with the supercell's settings. Unless it is said below, a deep level stays put while those edges move, so its depth changes by that edge's shift.", "An electron that might trap itself beside it wasn't sought. Only the nearest neighbours are listed, so longer bonds may be left out. HSE06 often makes so wide a gap too narrow, by a few tenths of an eV or, in the widest, by over 2 eV, so levels may lie further from one edge or both than is given, and one just inside the true gap may be missed. The edges' error also passes into the formation energies of charged states, and of those with a shallow or localised carrier.", "The remaining notes are on the crystal's structure and ground state.", "The gap in r²SCAN is typically 20 to 30% too narrow, by our tests."], "caution": "Some of these results are doubtful; see the notes after them.", "structure": {"cell": {"a": 3.775, "c": 18.497}, "sites": [["Mg", "6c", 0, 0, 0.2469], ["Se", "3a", 0, 0, 0], ["S", "3b", 0, 0, 0.5]], "relaxed_in": "r²SCAN", "starting_structure": "a calculated one from the Alexandria database"}, "values": {"host_band_gap_eV": 2.89, "stable_charges": [0], "transition_levels": [], "formation_energy_with_fermi_level_at_valence_band_top_eV": {"0": 0.08}, "formation_energy_with_fermi_level_in_mid_gap_eV": 0.08, "growth_for_these_energies": {"favours_the_defect": "most", "chemical_potentials_from_elements_at_0_K_eV": {"S": -0.41, "Se": 0.0}, "in_equilibrium_with": ["the phases into which the crystal would decompose, in its place", "solid MgS from the Materials Project", "solid MgSe from the Materials Project"]}}, "ground_state": {"method": "r²SCAN", "program": "our DFT code", "energy_above_hull_meV_per_atom": 19, "magnetic_order": "none"}, "notes_on_the_results": {"notes": ["The defect is neutral at every Fermi level, with no level in the gap.", "At a charge of 0, it has 6 Mg at 2.63 Å, where Se had 6 Mg at 2.70 Å.", "These energies put the crystal 19 meV per atom above its competing phases of other formulas, which is within the functional's error, so it is taken as level with them, which narrows the chemical potentials' range or fixes them.", "With the Fermi level at the valence-band top, the formation energy is 1.74 eV at a charge of +2. By these runs that charge is never stable, and in a larger cell the defect may not keep it."], "on_the_method": {"known_error": "This sort of defect wasn't checked systematically, but donors' levels deeper than 0.1 eV were 0.4 eV from measured ones on average, and anion vacancies' 0.6 eV; formation energies were 0.5 eV off for Schottky and Frenkel pairs, nearly all in halides, and a like calculation of neutral oxygen vacancies was 0.8 eV off."}}, "run_times": {"this_property": ["Our DFT code, r²SCAN single point (4 atoms, 108 k-points): 4 s on 4 vCPUs (Intel Xeon).", "Our DFT code, HSE06 single point (4 atoms, 108 k-points): 10 s on 16 vCPUs (Intel Xeon).", "Our DFT code, r²SCAN single point with band energies (4 atoms, 256 k-points, bands at 4 k-points): 6 s on 4 vCPUs (Intel Xeon).", "Our DFT code, r²SCAN DFPT Γ-point phonons, permittivity and Born charges with their ground state (4 atoms, 108 k-points, further k-points of its own for the field's response): 18 s on 4 vCPUs (AMD EPYC).", "pydefect, finite-size charge corrections, 18 runs: 2 to 3 s each on 4 vCPUs (AMD EPYC), summing to 45 s.", "Its runs, timed or not, include those on the perfect crystal, and any on an element, but not those behind its hull of competing phases."]}}